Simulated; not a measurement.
{"formula": "VFeRu2", "space_group": "Fm-3m", "property": "orbital make-up of the electronic states", "method": {"name": "r²SCAN, with Löwdin's projections of the states", "program": "our DFT code", "known_error": "In our tests on 61 crystals, our DFT code and VASP agreed within 0.05 eV on a centre and 1 point on a share nine times in ten, but another choice of orbitals often changes a share by 10 to 60% of itself, and typically moves a centre by 0.1 eV, or by 0.3 for an early metal's d and 0.7 for a metal's p."}, "notes": ["Our DFT code projects the states on free atoms' orbitals, made orthogonal by Löwdin's method, and our own script averages over energy, so counts and shares are approximate.", "A shell's centre is the mean energy of the middle 80% of its filled states, over all its element's atoms, and its marks are the means around their 10% and 90% points. Its count includes its share of the bonds, so a formally empty shell has one too.", "Energies are from the Fermi level, and states are counted down to −12 eV, or −17 for V 3d. A shell may have gaps between its marks, so its centre is a mean and needn't be a level. Weight in a distant band can pull a mark far out, and the centre too.", "Densities of states are of both spins, and are converged to about 5%, except beside narrow peaks and in dips. Those at the Fermi level are averaged over about 0.1 eV, so beside a steep edge they take in its tail.", "The rest of the states lies in shells that aren't named, such as most elements' outer s, or in no orbital, as between the atoms. Most metals' empty p shells aren't projected on, so their neighbours' counts and shares take in part of that weight.", "The remaining notes are on the crystal's structure and ground state.", "r²SCAN can give a metal moments that are too large, or that the real one lacks, and can choose the wrong order."], "structure": {"cell": {"a": 5.964}, "sites": [["V", "4a", 0, 0, 0], ["Fe", "4b", 0.5, 0.5, 0.5], ["Ru", "8c", 0.25, 0.25, 0.25]], "relaxed_in": "r²SCAN", "starting_structure": "a calculated one from the Materials Project"}, "values": {"filled_shells": {"V 3d": {"electrons_per_atom": 3.8, "centre_eV": -2.66, "lower_mark_eV": -4.9, "upper_mark_eV": -0.8}, "Fe 3d": {"electrons_per_atom": 6.4, "centre_eV": -3.86, "lower_mark_eV": -5.5, "upper_mark_eV": -1.5}, "Ru 4d": {"electrons_per_atom": 7.4, "centre_eV": -3.02, "lower_mark_eV": -5.2, "upper_mark_eV": -1.0}}, "states_at_the_fermi_level_per_eV_per_atom": 0.29, "mean_states_per_eV_per_atom_in_ranges_from_the_fermi_level": {"−1.5 to 0 eV": 0.75, "−0.3 to 0 eV": 0.32, "0 to 0.3 eV": 0.42, "0 to 1.5 eV": 1.38}, "shares_at_the_fermi_level_percent": {"Ru 4d": 35, "V 3d": 31, "Fe 3d": 22, "the rest": 12}, "states_at_the_fermi_level_per_eV_per_atom_of_its_element": {"V 3d": 0.35, "Fe 3d": 0.25, "Ru 4d": 0.2}}, "ground_state": {"method": "r²SCAN", "program": "our DFT code", "energy_above_hull_meV_per_atom": 0, "magnetic_order": "ferromagnetic"}, "notes_on_the_results": {"notes": ["Within 1.5 eV of the Fermi level the density of states, per eV and atom and averaged over about 0.1 eV, is highest (2.58) at the upper end of that range. Within 1.5 eV of the Fermi level it is lowest (0.28) at −0.05 eV."]}, "run_times": {"this_property": ["Our DFT code, r²SCAN single point with density of states (4 atoms, 10×10×10 k-mesh, 19×19×19 k-mesh for the density of states, spin-polarised): 22 s on 4 vCPUs (AMD EPYC)."]}}